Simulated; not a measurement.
{"reaction": "YCp2Et → YCp2 + Et", "what": "Loss of Et from bis(cyclopentadienyl)(ethyl)yttrium as a radical, in the gas", "ligands": {"Cp": "cyclopentadienyl", "Et": "ethyl"}, "about": "Each species is calculated as one uncharged molecule in vacuum, in its lowest form found, whatever its form in a real solid, liquid or vapour. Molecules are chosen to fill series, and some have never been made.", "series": ["Loss of Et from MCp2Et as a radical, in the gas", "Loss of X from YCp2X as a radical, in the gas", "Loss of Et from YEtZ2 as a radical, in the gas"], "method": {"program": "The DFT code, in Gaussian basis sets, with all electrons and scalar relativity (X2C).", "structures": "Shapes, conformers and spins were searched with the learned potential OrbMol-v2. The lowest few of each spin were then relaxed in PBE0-D3(BJ), which also gave the harmonic vibrations. That used x2c-TZVPPall on C and H, and the energies' basis on other atoms.", "energies": "Single points on those structures, each with a search for lower electronic states, in x2c-TZVPPall (quadruple zeta from K on) with added diffuse functions, and with no counterpoise correction. Open shells are unrestricted, and so is a singlet where that lowers it. Each species has the spin that is lowest in ωB97M-V, which is the main method. ωB97M(2) is a double hybrid. Its second-order term can fail badly for a partly filled d shell, above all in the first row.", "CCSD(T)": "On restricted Hartree–Fock orbitals, in x2c-TZVPPall, plus MP2's change on going to x2c-QZVPPall with added diffuse functions. Hf to Hg instead have cc-pwCVTZ-PP and cc-pwCVQZ-PP, with core potentials. The valence is correlated, with any shells just under it, and the rest is frozen. It isn't extrapolated to a complete basis.", "thermal_terms": "An ideal gas at 1 bar, of rigid rotors with PBE0-D3(BJ)'s unscaled harmonic vibrations. The entropy of modes under about 100 cm⁻¹ is damped by Grimme's formula. Only one conformer counts, so entropies and free energies of floppy molecules are rough. All the methods share these terms, and the spin–orbit shift.", "charges_and_bond_orders": "Intrinsic charges and spin populations come from the DFT code's own form of intrinsic atomic orbitals, and bond orders are Wiberg–Mayer indices in similar orbitals.", "spin_orbit_coupling": "Its shift is that of self-consistent two-component PBE0, in a triple-zeta basis with spin–orbit core potentials on heavy atoms. A light degenerate radical has its first-order lowering instead, and a free F, Cl or Br atom has its hydride's shift plus that lowering (an atom's from the DFT code's built-in PBE atom)."}, "check_against_measurements": "This reaction counts as unchecked, as the check had too few cases like it. On 30 measured transition metals' bond enthalpies (nearly all to F, Cl or methyl, and none of them to Zr or Hf), ωB97M-V is off by a mean of 18 kJ/mol (4.8%), and passes the marks that were set beforehand.", "check_of_the_search": "Of 139 random reactions that were searched again, with 2.5 times the effort and other random starts, 0 of 263 species and 2 of 32 saddles came out over 4 kJ/mol lower. The largest fall in a barrier was 41 kJ/mol (13%). The reaction enthalpies moved by a mean of 0.1 kJ/mol (0.04%). That leaves out 1 whose repeat hadn't ended.", "doubts": ["Some of these results are doubtful; see the notes after them."], "products_less_reactants": {"enthalpy_at_298_K_kJ_per_mol": {"ωB97M-V": 285.9, "PBE0-D3(BJ)": 266.5, "r²SCAN-D4": 258.7, "ωB97M(2)": 275.3, "CCSD(T)": 280.7}, "agreement": "The 5 values agree on its sign. They span 27 kJ/mol, or 9% of ωB97M-V's.", "its_parts_kJ_per_mol": {"ωB97M-V electronic energy": 292.8, "spin–orbit shift": 0.0, "PBE0-D3(BJ) zero-point energy": -9.5, "heating to 298 K": 2.5}, "PBE0-D3(BJ)_entropy_at_298_K_J_per_mol_K": 185, "ωB97M-V_Gibbs_energy_at_1_bar_kJ_per_mol": {"298 K": 231, "500 K": 192, "700 K": 155}, "D3(BJ)_dispersion's_part_of_PBE0's_value_kJ_per_mol": 17.8}, "the_broken_bond_in_PBE0-D3(BJ)": {"ligand": "Et", "distances_Å": {"Y–C": 2.356}, "bond_order": 0.7, "relaxed_force_constant_N_per_m": 144, "ligand's_intrinsic_charge_e": -0.38, "ligand's_Bader_charge_e": -0.62, "electronic_energy_to_part_the_unrelaxed_fragments_kJ_per_mol": 311, "their_relaxation_afterwards_kJ_per_mol": {"the rest": -1, "the ligand": -37}}, "ceilings_on_the_rate": {"method": "A rough ceiling, as no path was searched: the equilibrium constant, times the rate at which the two products would rejoin if every collision of hard spheres 5 Å across did so, and at most kT/h. A barrier to rejoining, a change of spin or the need to line up makes the real rate lower, perhaps by powers of ten. It's the forward rate alone, in the high-pressure limit, so a small molecule at a reactor's pressure can be far slower, and a surface far faster. The rates aren't checked against measurements, and an error of 10 kJ/mol changes one 8-fold at 300 °C. The methods share their entropies, whose error can be tenfold too, and isn't in the spread.", "200 °C": {"log10_of_the_rate_per_s": {"ωB97M-V": -11.9, "PBE0-D3(BJ)": -9.8, "r²SCAN-D4": -8.9, "ωB97M(2)": -10.8, "CCSD(T)": -11.3}, "spread_across_methods_in_powers_of_ten": 3.0, "in_ωB97M-V": {"set_by": "the products' parting", "ΔH_kJ_per_mol": 284, "log10_of_the_prefactor_of_exp(−ΔH/RT)_per_s": 19.5}}, "300 °C": {"log10_of_the_rate_per_s": {"ωB97M-V": -6.4, "PBE0-D3(BJ)": -4.7, "r²SCAN-D4": -4.0, "ωB97M(2)": -5.5, "CCSD(T)": -6.0}, "spread_across_methods_in_powers_of_ten": 2.5, "in_ωB97M-V": {"set_by": "the products' parting", "ΔH_kJ_per_mol": 283, "log10_of_the_prefactor_of_exp(−ΔH/RT)_per_s": 19.4}}, "400 °C": {"log10_of_the_rate_per_s": {"ωB97M-V": -2.6, "PBE0-D3(BJ)": -1.1, "r²SCAN-D4": -0.5, "ωB97M(2)": -1.8, "CCSD(T)": -2.2}, "spread_across_methods_in_powers_of_ten": 2.1, "in_ωB97M-V": {"set_by": "the products' parting", "ΔH_kJ_per_mol": 282, "log10_of_the_prefactor_of_exp(−ΔH/RT)_per_s": 19.3}}}, "species": [{"species": "YCp2Et", "name": "bis(cyclopentadienyl)(ethyl)yttrium", "formula": "C12H15Y", "spin": "singlet", "starts_relaxed": {"by the learned potential": 32, "by DFT, until clearly higher": 1}, "in_PBE0-D3(BJ)": {"bonds_to_the_centre": [{"ligand": "Cp", "count": 2, "binds": "by 5 of its 5 possible donor atoms", "distances_Å": {"Y–C": [2.622, 2.628, 2.628, 2.633, 2.637]}, "sum_of_those_bonds'_orders": 1.03, "ligand's_intrinsic_charge_e": -0.41}, {"ligand": "Et", "count": 1, "distances_Å": {"Y–C": 2.356}, "bond_order": 0.7, "relaxed_force_constant_N_per_m": 144, "ligand's_intrinsic_charge_e": -0.38}], "angles_degrees": {"C–Y–Cp": [111, 112], "Cp–Y–Cp": [137]}, "centre's_charge_e": {"intrinsic": 1.2, "Bader": 1.92}, "dipole_moment_D": 0.69, "highest_filled_level_eV": -5.67, "orbital_gap_eV": 4.61, "zero_point_energy_kJ_per_mol": 604.3, "entropy_at_298_K_J_per_mol_K": 496, "strongest_harmonic_infrared_bands_[cm⁻¹,km/mol]": [[314, 48], [791, 356], [798, 54], [1038, 66], [2591, 170]], "atoms_Å": "Y 0.000 0.000 0.000; C -2.291 -0.617 -1.151; C -1.804 -1.817 -0.592; C -0.638 -2.188 -1.296; C -0.406 -1.217 -2.293; C -1.426 -0.247 -2.200; H -3.171 -0.079 -0.835; H -2.258 -2.369 0.219; H -0.039 -3.070 -1.118; H 0.401 -1.226 -3.011; H -1.534 0.623 -2.832; C 2.328 -1.017 0.672; C 2.034 -0.062 1.671; C 2.071 1.217 1.081; C 2.388 1.053 -0.285; C 2.554 -0.325 -0.535; H 2.396 -2.086 0.813; H 1.833 -0.274 2.711; H 1.895 2.154 1.585; H 2.508 1.848 -1.007; H 2.814 -0.773 -1.483; C -1.476 0.486 2.223; C -1.288 1.575 1.188; H -0.942 -0.495 1.998; H -2.510 0.157 2.339; H -1.082 0.732 3.210; H -2.234 1.893 0.755; H -0.774 2.442 1.600"}}, {"species": "YCp2", "name": "bis(cyclopentadienyl)yttrium", "formula": "C10H10Y", "spin": "doublet", "⟨S²⟩_in_ωB97M-V": 0.751, "starts_relaxed": {"by the learned potential": 32, "by DFT, until clearly higher": 3}, "in_PBE0-D3(BJ)": {"bonds_to_the_centre": [{"ligand": "Cp", "count": 2, "binds": "by 5 of its 5 possible donor atoms", "distances_Å": {"Y–C": [2.611, 2.612, 2.614, 2.622, 2.627]}, "sum_of_those_bonds'_orders": 1.11, "ligand's_intrinsic_charge_e": -0.4}], "angles_degrees": {"Cp–Y–Cp": [136]}, "centre's_charge_e": {"intrinsic": 0.79, "Bader": 1.38}, "centre's_intrinsic_spin_population": 0.97, "dipole_moment_D": 0.14, "highest_filled_level_eV": -3.43, "orbital_gap_eV": 1.95, "zero_point_energy_kJ_per_mol": 439.0, "entropy_at_298_K_J_per_mol_K": 425, "strongest_harmonic_infrared_bands_[cm⁻¹,km/mol]": [[788, 168], [795, 180], [851, 52], [1038, 49], [3229, 101]], "atoms_Å": "Y 0.000 0.000 0.000; C 0.299 0.209 -2.585; C 0.656 -1.117 -2.268; C 1.850 -1.074 -1.516; C 2.226 0.276 -1.367; C 1.263 1.071 -2.023; H -0.562 0.514 -3.163; H 0.127 -2.008 -2.573; H 2.388 -1.929 -1.133; H 3.102 0.641 -0.851; H 1.276 2.148 -2.100; C -2.515 0.608 -0.362; C -2.476 -0.087 0.864; C -1.775 0.711 1.792; C -1.385 1.902 1.142; C -1.846 1.837 -0.189; H -2.990 0.266 -1.269; H -2.919 -1.052 1.060; H -1.582 0.462 2.825; H -0.852 2.728 1.589; H -1.716 2.599 -0.943"}}, {"species": "Et", "name": "ethyl radical", "formula": "C2H5", "smiles": "[CH2]C", "spin": "doublet", "⟨S²⟩_in_ωB97M-V": 0.753}], "notes_on_the_results": {"doubts": ["The DFT code warned of YCp2 in CCSD(T) (large singles), so that method's value is less sure."]}, "run_times": ["search over shapes, conformers and spins, with the learned potential OrbMol-v2, 3 runs (7 to 28 atoms): 14 to 334 s each on 4 vCPUs (AMD EPYC, Intel Xeon).", "PBE0-D3(BJ) relaxations and vibrations, in the DFT code (28 atoms): 221 s on 16 vCPUs (AMD EPYC).", "single points in four functionals, with PBE0's charges and bond orders, in the DFT code (28 atoms): 168 s on 16 vCPUs (AMD EPYC).", "PBE0-D3(BJ) relaxations and vibrations, in the DFT code (21 atoms): 814 s on 8 vCPUs (AMD EPYC).", "single points in four functionals, with PBE0's charges and bond orders, in the DFT code (21 atoms): 491 s on 8 vCPUs (AMD EPYC).", "PBE0-D3(BJ) relaxations and vibrations, in the DFT code (7 atoms): 20 s on 4 vCPUs (AMD EPYC).", "single points in four functionals, with PBE0's charges and bond orders, in the DFT code (7 atoms): 19 s on 4 vCPUs (AMD EPYC).", "PBE0 single points without and with spin–orbit coupling, in the DFT code, 2 runs (21 to 28 atoms): 43 to 301 s each on 8 vCPUs (AMD EPYC).", "CCSD(T) in a triple-zeta basis, and MP2 in a quadruple-zeta one, in the DFT code, 2 runs (21 to 28 atoms): 59 to 146 s each on one H200.", "PBE0 single points without and with spin–orbit coupling, in the DFT code (7 atoms): 6 s on 4 vCPUs (AMD EPYC).", "CCSD(T) in a triple-zeta basis, and MP2 in a quadruple-zeta one, in the DFT code (7 atoms): 9 s on 4 vCPUs (AMD EPYC).", "PBE0-D3(BJ) single points of the two unrelaxed fragments, in the DFT code (21 atoms): 42 s on 8 vCPUs (AMD EPYC)."]}